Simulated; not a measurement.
{"title": "A matched pair for the selective deposition of Co: CCTBA, with SiMe₃(NMe₂) as the inhibitor, on Cu(111) and on SiO₂", "precursor": "CCTBA [dicobalt hexacarbonyl tert-butylacetylene]", "inhibitor": "SiMe₃(NMe₂) [(dimethylamino)trimethylsilane]", "co-reactant": "H₂ [hydrogen]", "series": ["Selective deposition: CCTBA [dicobalt hexacarbonyl tert-butylacetylene], after SiMe₃(NMe₂) [(dimethylamino)trimethylsilane], on two surfaces. The first is each member in turn, and the second is amorphous SiO₂ with 4.1 OH per nm²", "Selective deposition: each precursor, after SiMe₃(NMe₂) [(dimethylamino)trimethylsilane], on two surfaces. The first is bare Cu(111), and the second is amorphous SiO₂ with 4.1 OH per nm²"], "method": "Plane-wave PAW DFT, on periodic slabs. Learned potentials quenched any glass and proposed the poses and paths, and r²SCAN+rVV10 refined the lowest, so it gives the structures, bond lengths and charges. The other functionals' energies are single points on those structures, with hybrids only where the slab has a gap. A lower pose or path may exist, and only a few sorts of first reaction were searched. On a layer those were up to three sorts at what is left of the surface, and one attack on the inhibitor.", "known_errors": "Such calculations failed our test of whether they predict a measured selectivity. A kinetic rule, which we fixed beforehand, turned their energies into a call of growth on one surface, on the other, or with no selectivity. It was right for 22 of 50 published cases (44%), where always saying “no selectivity” is right for 25. Of the 25 selective cases it got 6 and had 3 backwards, and it called 9 of the other 25 selective. Where all the functionals agreed it was right for 19 of 38. On 24 further cases it got 11, as does that same guess. This tests the slabs, the energies and that rule together, and says nothing of any one energy's accuracy. The simpler comparisons of rates that are given here weren't tested themselves, and neither they nor the methods' agreement should be read as a forecast of whether or where a film grows. Each surface is one small, ideal patch, which is taken to stay as it is. A rate is that of the most reactive site that was found, however scarce, so a face with few such sites can seem as reactive as one with many. Steps, grain boundaries, dirt, later reactions, the precursor's decomposition in the gas and the growth of nuclei are left out, so a ratio of first steps' rates isn't a film's selectivity. This method's transition states missed our check against measurements: r²SCAN+rVV10 put 18 of 19, mostly of small molecules on silicon and metals, lower against the gas than experiments do, and was off by 0.38 eV on average (76% of their mean size, or 3.7 decades in a rate at 250 °C), and rev-vdW-DF2 by 0.30 eV (59%). A second check judged r²SCAN+rVV10's mean errors by pass marks that we fixed beforehand. Its measurements are mostly of small molecules, and its desorptions mostly of weakly bound ones, near 200 K. The 55 free-energy barriers to desorption from metals were 22% off, mostly too high, which passes, but is no better than guessing one value for all (rev-vdW-DF2 was 30% off, mostly too low, and misses). Without Au and Ag r²SCAN+rVV10's error is 32%, which would miss. The 31 on bare oxides and graphite were 18% off, which passes (rev-vdW-DF2 was 29% off, and misses). The 20 prefactors of desorption were 1.5 decades off, mostly too high, which only just passes, but is no better than guessing one value for all. The 16 free-energy barriers to a first reaction on metals were 26% off, mostly too low, which misses (rev-vdW-DF2 was 26% off, mostly too low, and misses). The 14 free-energy barriers to a layer's decomposition on metals were 51% off, mostly too high, which misses, and is no better than guessing one value for all (rev-vdW-DF2 was 50% off, and misses). The worst was four times too high, in a perfect layer that left its fragments no free site, and 3 more layers gave no value. The 10 chances that a precursor reacts at a collision were 4.2 decades off, too high in 8, which misses, and is no better than guessing one value for all (rev-vdW-DF2 was 4.0 decades off, too high in 8, and misses). About half of those references are our estimates from the dose that saturates a face, whereas the calculation is for its best site. The 12 chances that H₂ or CH₄ reacts at a collision with a metal were 1.6 decades off, too high in 12, which passes (rev-vdW-DF2 was 1.0 decades off, too high in 10, and passes). The 43 full layers' densities were 27% off, which misses. On metals the outcome was right for 42 of 43 molecules that react on heating, and 18 of 27 that leave whole, which misses. Another 5 of its slowest cases hadn't ended. No rate was checked for a precursor of Mo, Ru or Hf, on a native oxide, or for any precursor on a layer. The SiO₂ slab isn't in its lowest form. The values here count from the slab as it was prepared, unless they say otherwise.", "definitions": "Energies are electronic ones, in eV, with no zero-point term. A binding energy, a top and a reaction energy count from the surface and the molecule apart, and are negative where they lie lower. A reaction's top is its highest saddle, or what stands in for one, and its products may lie higher still. Its barrier is that top above the whole molecule's bound state, as it's given. No barrier was searched between that state and the gas or a path's start, so the desorption barrier is taken as the binding's size. A reaction's values are those of the site where its path was followed, and its product may lie lower at another. A table of the fastest reaction's rates takes each method's own fastest at each temperature. But on a layer each reaction's way in from the gas was followed too, and gives the top where it's the harder step. A layer's loss counts from the intact layer, with any co-reactant apart. It's that of one of the better-held molecules, so a weaker one may go sooner, and the last ones later. A method that has no value for it is given r²SCAN+rVV10's in the fates. Those and the uptakes are a freshly dosed layer's, before any co-reactant. A star marks what is bound to the surface, and ·H a molecule or ligand that has taken up a hydrogen.", "rates": {"about": "Rates are by transition-state theory, from each named method's energies on r²SCAN+rVV10's structures, with a value for each temperature. The spread is the range of the methods' logarithms. rev-vdW-DF2 and optB88-vdW are close kin, so their agreement shows little. Gases are ideal, with their translation, rigid rotation, symmetry number and spin. Calculated vibrations are r²SCAN+rVV10's harmonic ones, of the whole molecule and of the surface's light atoms that it engages. A small imaginary one counts as real, and any under 50 cm⁻¹ is raised to that. Vibrations from the clean face are r²SCAN+rVV10's harmonic ones for the same sort of state without the inhibitor, so they leave out any entropy that crowding takes. Estimated vibrations come from a rule of ours, which turns a gas's rigid motions into soft vibrations and is fitted to calculated ones, so their prefactors are only typical ones. On 919 calculated states, most of them outside that fit, it misses the free energy's thermal part by 12% on average (about 13-fold in a rate at 280 °C), and by far more with bulky ligands, so it's shifted to match a like calculated state where there is one. For a bulky precursor that is bonded or reacting on an insulator's layer, that shift instead comes from fits of ours to how tightly its structure is held, made on about 4,000 calculated states. With each face left out in turn, they miss those states' thermal part by 5% on average (about threefold in a rate at 250 °C). They're less sure in the most crowded states, and at a top that is no saddle. Every site is taken to cover 0.2 nm², to match the calculated one, to ignore its neighbours and to trap each molecule that strikes it while it's empty. Desorption follows from that by detailed balance. “At once” marks a constant over kT/h, about 10¹³ s⁻¹, where this theory fails and no spread is given. A reaction's rate is how fast an unreacted site is converted for good, if that were its only reaction. A product can fall back until its by-product leaves, or until a further step uses it up, which is assumed to take a second. Only the time that a site spends unreacted is counted, so a rate can exceed that step's. A layer's group that leaves as a molecule counts as lost only once it's in the gas. An H atom that splits off an arriving molecule on a metal is assumed not to return. The rate includes the wait for a molecule, so it can't exceed the collisions, and methods that all reach that limit may still differ on the barrier. Tunnelling, other conformers and a weakly bound molecule's free gliding are left out, so the spread isn't the whole error. These are single steps on an ideal face, and not rates of growth.", "celsius": [150, 250, 350], "pressures_Pa": {"precursor": 10, "inhibitor": 100, "co-reactant": 100}}, "surfaces": {"Cu(111)": {"is": "bare Cu(111)", "work_function_eV": {"r²SCAN+rVV10": 4.94}}, "SiO₂": {"is": "amorphous SiO₂ with 4.1 OH per nm²", "note": "This is one patch of 1.5 nm² of one glass, whose sites differ from each other and from other patches'. It has strained small rings, and hollows about 5 Å deep.", "slab's_band_edges_from_the_vacuum_eV": {"r²SCAN+rVV10": {"highest_filled": -8.15, "lowest_empty": -1.93}, "HSE06-D3(BJ)": {"highest_filled": -9.09, "lowest_empty": -1.75}}}}, "precursor_on_the_clean_surfaces": {"SiO₂": {"cell": "1.45 nm², 101 atoms before the gas, 1×1 k-points and 540 eV", "whole_molecule": {"held_by": "2 hydrogen bonds between its O and the face's H", "shortest_distances_Å": {"its O to the face's H": 2.08}, "bader_charge_of_the_bound_molecule_e": 0.0, "binding_energy_eV": {"r²SCAN+rVV10": -1.11, "rev-vdW-DF2": -0.89, "optB88-vdW": -1.36, "HSE06-D3(BJ)": -1.17, "ωB97M-V": -1.16, "spread": "0.47 eV (42%)"}, "vibrations": "calculated", "desorption": {"log10_prefactor_per_second_at_250_C": 19.5, "log10_rate_constant_per_second": {"r²SCAN+rVV10": [7.7, 9.9, 11.5], "rev-vdW-DF2": [10.2, 12.0, "at once"], "optB88-vdW": [4.7, 7.5, 9.4], "HSE06-D3(BJ)": [7.0, 9.4, 11.0], "ωB97M-V": [7.1, 9.5, 11.1], "spread": [5.5, 4.5, null]}}}, "fastest_reaction_by_r²SCAN+rVV10_at_250_C": {"equation": "CCTBA → Co₂(CO)₅(C₆H₁₀)* + CO", "doubts": ["Its top is the highest structure on the lowest way through all that DFT's search calculated, and may be no true saddle.", "Some of these results are doubtful; see the notes after them."], "sort": "loss of its CO to the gas", "lengths_at_its_top_Å": {"Co–C, parting": 3.62, "Co–O, forming": 3.87}, "reaction_energy_with_the_by_product_in_the_gas_eV": {"r²SCAN+rVV10": 0.64, "rev-vdW-DF2": 0.72, "optB88-vdW": 0.42, "HSE06-D3(BJ)": 0.54, "ωB97M-V": 0.4, "spread": "0.32 eV (50%)"}, "the_same_with_the_product_settled_to_a_lower_form_which_the_rates_do_not_use_eV": {"r²SCAN+rVV10": 0.29, "rev-vdW-DF2": 0.41, "optB88-vdW": -0.07, "HSE06-D3(BJ)": 0.12, "ωB97M-V": -0.03, "spread": "0.48 eV (166%)"}, "desorption_barrier_of_the_by_product_eV": {"r²SCAN+rVV10": 0.25, "rev-vdW-DF2": 0.21, "optB88-vdW": 0.34, "HSE06-D3(BJ)": 0.27, "ωB97M-V": 0.27, "spread": "0.13 eV (52%)"}, "vibrations": "calculated and estimated", "log10_prefactor_per_second_at_250_C": 15.2, "notes_on_the_results": {"doubts": ["An approximate top stands in for its transition state, so its rate is rough.", "Its top has no imaginary vibration among the atoms that were moved, so it's very flat, or needs more of the face to move."]}}, "other_reactions": [{"equation": "O–H* + CCTBA → O–Co₂(CO)₆(C₆H₁₀·H)*", "r²SCAN+rVV10": {"reaction_energy_eV": -0.41}, "notes_on_the_results": {"doubts": ["At 250 °C its product mostly falls back."]}}]}}, "inhibitor_on_the_clean_surfaces": {"Cu(111)": {"cell": "0.88 nm², 64 atoms before the gas, 4×4 k-points and 510 eV", "whole_molecule": {"held_by": "no bond or hydrogen bond, going by distances", "shortest_distances_Å": {"its N to the face's Cu": 2.36}, "its_most_stretched_bond": "Si–N, by 4%", "bader_charge_of_the_bound_molecule_e": 0.0, "binding_energy_eV": {"r²SCAN+rVV10": -0.93, "rev-vdW-DF2": -0.66, "optB88-vdW": -0.81, "spread": "0.27 eV (29%)"}, "vibrations": "calculated", "desorption": {"log10_prefactor_per_second_at_250_C": 18.0, "log10_rate_constant_per_second": {"r²SCAN+rVV10": [7.8, 9.7, 11.0], "rev-vdW-DF2": [11.0, 12.4, "at once"], "optB88-vdW": [9.2, 10.9, 12.0], "spread": [3.2, 2.7, null]}}}, "fastest_reaction_by_r²SCAN+rVV10_at_250_C": {"equation": "SiMe₃(NMe₂) → C₅H₁₄NSi* + H*, by C–H scission", "doubts": ["Some of these results are doubtful; see the notes after them."], "sort": "scission of one of its C–H bonds", "lengths_at_its_top_Å": {"C–H, parting": 2.1}, "bader_charge_of_the_gas's_atoms_at_its_end_e": -0.26, "reaction_energy_eV": {"r²SCAN+rVV10": -0.37, "rev-vdW-DF2": -0.09, "optB88-vdW": -0.17, "spread": "0.28 eV (76%)"}, "vibrations": "calculated", "log10_prefactor_per_second_at_250_C": 13.2, "notes_on_the_results": {"doubts": ["By r²SCAN+rVV10 at 250 °C its H could return within a second, so its rate holds only if that H is carried off."]}}, "other_reactions": [{"equation": "SiMe₃(NMe₂) → SiMe₃* + NMe₂*", "r²SCAN+rVV10": {"reaction_energy_eV": -0.45}}]}, "SiO₂": {"cell": "1.45 nm², 101 atoms before the gas, 1×1 k-points and 540 eV", "whole_molecule": {"held_by": "1 hydrogen bond between its N and the face's H", "shortest_distances_Å": {"its N to the face's H": 1.61}, "its_most_stretched_bond": "Si–N, by 3%", "bader_charge_of_the_bound_molecule_e": 0.12, "binding_energy_eV": {"r²SCAN+rVV10": -1.08, "rev-vdW-DF2": -1.06, "optB88-vdW": -1.3, "HSE06-D3(BJ)": -1.18, "ωB97M-V": -1.06, "spread": "0.24 eV (22%)"}, "vibrations": "calculated", "desorption": {"log10_prefactor_per_second_at_250_C": 18.4, "log10_rate_constant_per_second": {"r²SCAN+rVV10": [6.5, 8.8, 10.3], "rev-vdW-DF2": [6.8, 9.0, 10.5], "optB88-vdW": [4.0, 6.7, 8.6], "HSE06-D3(BJ)": [5.4, 7.9, 9.6], "ωB97M-V": [6.9, 9.1, 10.6], "spread": [2.9, 2.4, 2.0]}}}, "fastest_reaction_by_r²SCAN+rVV10_at_250_C": {"equation": "O–H* + SiMe₃(NMe₂) → O–SiMe₃* + HNMe₂", "doubts": ["Some of these results are doubtful; see the notes after them."], "sort": "exchange of its NMe₂ with the face's O–H", "lengths_at_its_top_Å": {"O–H, parting": 2.16, "H–N, forming": 1.02, "Si–O, forming": 1.93}, "reaction_energy_with_the_by_product_in_the_gas_eV": {"r²SCAN+rVV10": -0.99, "rev-vdW-DF2": -0.92, "optB88-vdW": -1.02, "HSE06-D3(BJ)": -1.01, "ωB97M-V": -1.0, "spread": "0.10 eV (10%)"}, "desorption_barrier_of_the_by_product_eV": {"r²SCAN+rVV10": 0.51, "rev-vdW-DF2": 0.47, "optB88-vdW": 0.66, "HSE06-D3(BJ)": 0.54, "ωB97M-V": 0.54, "spread": "0.19 eV (37%)"}, "vibrations": "calculated", "log10_prefactor_per_second_at_250_C": 12.1, "notes_on_the_results": {"doubts": ["An approximate top stands in for its transition state, so its rate is rough.", "Its top is a saddle that a separate search of ours found, and wasn't converged again here."]}}}}, "inhibitor_layers": {"Cu(111)": {"form": "a layer of SiC₅H₁₄N from SiMe₃(NMe₂), held by C–Cu bonds (SiMe₃(NMe₂) → SiC₅H₁₄N* + ½ H₂)", "height_Å": 6.2, "bonds_to_the_face": {"C–Cu": {"for_each_molecule": 1.5, "mean_Å": 2.17}, "N–Cu": {"for_each_molecule": 0.2, "mean_Å": 2.19}}, "share_of_the_face_hidden_from_above": 0.98, "widest_opening_from_above_Å": 0.5, "widest_opening_with_one_missing_Å": 5.2, "energy_of_adding_the_first_eV": {"r²SCAN+rVV10": -0.1, "rev-vdW-DF2": 0.21, "optB88-vdW": 0.15, "spread": "0.31 eV (310%)"}, "notes_on_the_results": {"doubts": ["By r²SCAN+rVV10 this form wouldn't be taken up in 100 s at 100 Pa and then stay for a second, between 100 and 300 °C, so the layer may not form.", "At 200 °C, with the inhibitor at 100 Pa and what it gives off at 0.1 Pa, this layer's free energy is about 2.2 eV a cell above that of the clean face, by r²SCAN+rVV10 and a lone molecule's thermal terms. So it would fill only with more of the inhibitor, or less of that gas."]}}, "SiO₂": {"form": "a layer of SiC₃H₉ from SiMe₃(NMe₂), held by Si–O bonds, in place of some of the face's H (SiMe₃(NMe₂) + H* → SiC₃H₉* + C₂H₇N)", "molecules_in_the_cell": 4, "molecules_per_nm2": 2.8, "height_Å": 3.1, "bonds_to_the_face": {"Si–O": {"for_each_molecule": 1.0, "mean_Å": 1.67}}, "share_of_the_face_hidden_from_above": 0.79, "widest_opening_from_above_Å": 3.2, "widest_opening_with_one_missing_Å": 5.1, "face's_protons_left_in_the_cell": {"O–H": 2}, "energy_of_adding_the_first_eV": {"r²SCAN+rVV10": -1.06, "rev-vdW-DF2": -0.97, "optB88-vdW": -1.11, "HSE06-D3(BJ)": -1.12, "ωB97M-V": -1.06, "spread": "0.15 eV (14%)"}, "loss_by_heat": {"equation": "C₃H₉OSi* + H* → C₃H₁₀OSi", "doubts": ["Some of these results are doubtful; see the notes after them."], "reaction_energy_with_the_by_product_in_the_gas_eV": {"r²SCAN+rVV10": 2.16, "rev-vdW-DF2": 1.95, "optB88-vdW": 2.21, "HSE06-D3(BJ)": 2.31, "ωB97M-V": 2.17, "spread": "0.36 eV (17%)"}, "vibrations": "calculated and estimated", "log10_rate_per_molecule_per_second": {"r²SCAN+rVV10": [-5.6, -1.4, 1.1], "rev-vdW-DF2": [-3.7, -0.4, 1.9], "optB88-vdW": [-6.0, -1.5, 1.2], "HSE06-D3(BJ)": [-7.2, -2.5, 0.2], "ωB97M-V": [-5.7, -1.7, 0.8], "spread": [3.5, 2.1, 1.7]}, "notes_on_the_results": {"doubts": ["Its top has no imaginary vibration among the atoms that were moved, so it's very flat, or needs more of the face to move.", "A path with a saddle 0.28 eV lower was passed over, for its poorer product or its other stages.", "The step C₃H₉OSi* + H* → C₃H₁₀OSi uses up a cell's 2 remaining acidic H, so by itself it can take at most 2 of its 4 molecules, and only thins the layer.", "The layer is crowded, in that its weakest molecule gains 0.4 eV less than a lone one in r²SCAN+rVV10. Any one molecule's loss can relieve that, so a fast loss may only thin the layer."]}}, "loss_by_H₂": {"equation": "C₃H₉Si* + H₂ → C₃H₁₀Si + H*", "doubts": ["Some of these results are doubtful; see the notes after them."], "reaction_energy_with_the_by_product_in_the_gas_eV": {"rev-vdW-DF2": 1.13, "optB88-vdW": 1.4, "HSE06-D3(BJ)": 1.21, "ωB97M-V": 1.29}, "vibrations": "calculated", "log10_rate_per_molecule_per_second": {"rev-vdW-DF2": [-24.9, -19.4, -15.7], "optB88-vdW": [-25.6, -20.0, -16.1], "HSE06-D3(BJ)": [-25.7, -16.2], "ωB97M-V": [-27.4, -21.4, -17.4]}, "notes_on_the_results": {"doubts": ["The layer is crowded, in that its weakest molecule gains 0.4 eV less than a lone one in r²SCAN+rVV10. Any one molecule's loss can relieve that, so a fast loss may only thin the layer."]}}}}, "precursor_on_a_full_layer": {"Cu(111)": "It wasn't calculated, since this layer isn't shown to stay at any of these temperatures, by any of the methods.", "SiO₂": {"note": "These take the layer as given, though r²SCAN+rVV10 doesn't show it to stay at 350 °C.", "cell": "1.45 nm², with 149 atoms in the slab and its layer, 1×1 k-points and a cutoff of 540 eV", "not_searched": ["No attack on the inhibitor was searched, since none of the usual sorts suits it and this precursor."], "whole_molecule": {"held_by": "no bond or hydrogen bond, going by distances", "shortest_distances_Å": {"its O to an inhibitor's H": 2.5}, "height_of_its_Co_above_the_undisturbed_layer's_highest_heavy_atom_Å": 1.9, "bader_charge_of_the_bound_molecule_e": -0.02, "binding_energy_eV": {"r²SCAN+rVV10": -0.63, "rev-vdW-DF2": -0.55, "optB88-vdW": -0.91, "HSE06-D3(BJ)": -0.67, "spread": "0.36 eV (57%)"}, "vibrations": "estimated", "desorption": {"log10_rate_constant_per_second": {"r²SCAN+rVV10": [12.7, "at once", "at once"], "rev-vdW-DF2": ["at once", "at once", "at once"], "optB88-vdW": [9.4, 11.2, 12.5], "HSE06-D3(BJ)": [12.2, "at once", "at once"]}}}}}, "precursor_on_a_layer_with_one_molecule_missing": {"Cu(111)": "It wasn't calculated, since this layer isn't shown to stay at any of these temperatures, by any of the methods.", "SiO₂": {"note": "These take the layer as given, though r²SCAN+rVV10 doesn't show it to stay at 350 °C.", "cell": "1.45 nm², with 137 atoms in the slab and its layer, 1×1 k-points and a cutoff of 540 eV", "not_searched": ["No attack on the inhibitor was searched, since none of the usual sorts suits it and this precursor."], "whole_molecule": {"held_by": "no bond or hydrogen bond, going by distances", "shortest_distances_Å": {"its H to the face's O": 2.47}, "height_of_its_Co_above_the_undisturbed_layer's_highest_heavy_atom_Å": 2.1, "bader_charge_of_the_bound_molecule_e": -0.02, "binding_energy_eV": {"r²SCAN+rVV10": -0.85, "rev-vdW-DF2": -0.79, "optB88-vdW": -1.18, "HSE06-D3(BJ)": -0.94, "ωB97M-V": -0.94, "spread": "0.39 eV (46%)"}, "vibrations": "estimated", "desorption": {"log10_prefactor_per_second_at_250_C": 18.9, "log10_rate_constant_per_second": {"r²SCAN+rVV10": [10.1, 11.8, 12.9], "rev-vdW-DF2": [10.9, 12.4, "at once"], "optB88-vdW": [6.1, 8.6, 10.2], "HSE06-D3(BJ)": [9.0, 10.9, 12.2], "ωB97M-V": [9.1, 11.0, 12.2], "spread": [4.8, 3.8, null]}}}, "other_reactions": [{"equation": "O–H* + CCTBA → O–Co₂(CO)₆(C₆H₁₀·H)*", "r²SCAN+rVV10": {"reaction_energy_eV": 1.02}, "notes_on_the_results": {"doubts": ["It rises to its products, with no saddle.", "At 250 °C its product mostly falls back."]}}]}}}